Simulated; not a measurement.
{"formula": "TaCoRuZn", "space_group": "F-43m", "property": "magnetic moments under pressure", "method": {"name": "r²SCAN, from cells of slightly less and more volume with the shape and atoms relaxed, at 0 K", "program": "dft", "known_error": "In our tests of r²SCAN on three strongly magnetic metals, the net moment's fall with pressure was within 12% of the measured one in two of them, but three times too small in YFe₂, and in 29 crystals whose d ln m/d ln V was 1 or more, another meta-GGA found no magnetic order in half, and typically differed by a factor of two in the rest."}, "notes": ["The values leave out spin–orbit coupling.", "The remaining notes are on the crystal's structure and ground state.", "r²SCAN puts the magnetic metals Cr, Fe and Co too low in energy beside many of their compounds, so one that has been made can seem unstable, most of all where that element is among its competing phases."], "caution": "The crystal's structure or ground state is in some doubt; see the notes after the results.", "values": {"log_moment_slope_with_log_volume": 15.6, "hydrostatic_bulk_modulus_GPa": 219}, "structure": {"cell": {"a": 6.011}, "sites": [["Ta", "4a", 0, 0, 0], ["Co", "4c", 0.25, 0.25, 0.25], ["Ru", "4d", 0.75, 0.75, 0.75], ["Zn", "4b", 0.5, 0.5, 0.5]], "relaxed_in": "r²SCAN", "starting_structure": "a calculated one from the Open Quantum Materials Database"}, "ground_state": {"method": "r²SCAN", "program": "dft", "energy_above_hull_meV_per_atom": 25, "magnetic_order": "antiferromagnetic", "kind_of_order_is_decided_in_this_method": false}, "notes_on_the_results": {"notes": ["With 2% less and more volume (steps of 0.02 in ln V), and the shape and atoms relaxed, in the same magnetic order, the pressure changes by +4.63 and −4.13 GPa, which is a bulk modulus of 219 GPa.", "The integral of the spin density's size, which is 0.21 μB per atom, changes by −32.13% when squeezed and by +30.30% when stretched, so d ln m/d ln V is 15.61.", "The remaining notes are on the crystal's structure and ground state.", "The magnetic order is undecided, since the lowest states are too close to rank with confidence. Only some starts reach its moments, and DFT often gives such a metal moments that the real one lacks, so this one's may not be real."]}, "run_times": {"this_property": ["r²SCAN relaxation in a fixed cell, 9 runs (8 atoms, 768 k-points, spin-polarised, 1 step): 24 to 39 s each on 16 vCPUs (Intel Xeon), summing to 4.5 min."]}}